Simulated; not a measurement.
{"material": "amorphous Zn₄₂Ga₂₉Ge₂₉ oxide", "nominal_atomic_percent": {"Ga": 11.91, "Ge": 11.91, "O": 58.93, "Zn": 17.25}, "how_its_cells_were_made": "The learned potential PET-MAD-S 1.6 cooled 6 melts of about 101 atoms (starting temperature 3200 to 3900 K) at 71 to 86 K/ps, with its pressure corrected to DFT's, to 45% of their starting temperature, and then to 300 K in a few ps. VASP, in r²SCAN+rVV10 without spin, then relaxed each glass's atoms and volume at 0 K. Springs kept the hot anions from pairing. So fast a quench leaves more disorder than a real glass has, and the composition may really crystallise or unmix.", "cell": "Number 4 of 6. One cell's values scatter about the glass's.", "atoms_in_the_cell": {"Ga": 12, "Ge": 12, "O": 59, "Zn": 17}, "structure": {"method": "A learned potential's quench, last relaxed in r²SCAN+rVV10 by our DFT code.", "cubic_cell_side_angstrom": 10.893, "positions_angstrom": {"Ga": [[0.85, 4.97, 6.69], [2.34, 6.46, 1.5], [3.8, 4.63, 5.82], [1.54, 0.18, 9.37], [5.73, 4.13, 8.77], [8.36, 3.13, 10.88], [4.99, 2.43, 0.12], [2.04, 8.92, 2.77], [2.61, 3.21, 8.57], [4.85, 5.35, 3.23], [0.18, 1.4, 0.78], [6.0, 10.22, 9.78]], "Ge": [[6.96, 9.2, 3.56], [7.89, 5.89, 9.63], [8.58, 1.62, 5.13], [10.18, 7.59, 0.16], [8.85, 6.64, 6.9], [1.91, 3.29, 1.35], [7.99, 3.11, 7.53], [9.1, 0.64, 9.42], [7.13, 3.13, 2.71], [4.22, 10.38, 4.62], [0.47, 0.02, 4.8], [3.85, 9.44, 7.64]], "O": [[7.3, 1.98, 4.03], [2.36, 6.06, 6.39], [4.2, 6.11, 1.7], [10.58, 10.79, 8.9], [0.56, 9.77, 3.46], [3.17, 10.13, 6.2], [6.86, 7.6, 2.83], [0.95, 3.06, 10.76], [9.68, 6.59, 3.48], [1.78, 1.17, 4.8], [1.35, 0.17, 0.26], [3.99, 3.89, 4.08], [8.57, 3.38, 1.8], [1.74, 4.79, 2.17], [7.53, 4.69, 8.09], [10.08, 1.24, 4.31], [6.64, 3.0, 10.26], [10.05, 5.44, 7.2], [0.44, 6.29, 0.53], [3.39, 8.9, 4.01], [7.94, 0.47, 6.3], [10.84, 10.35, 6.32], [3.15, 6.58, 10.05], [5.86, 8.64, 10.68], [2.48, 9.52, 8.78], [0.83, 2.21, 2.3], [5.24, 10.43, 8.08], [2.27, 1.42, 8.31], [3.96, 0.27, 3.02], [2.38, 8.34, 1.1], [1.35, 4.56, 8.49], [5.05, 0.58, 10.75], [5.85, 9.62, 4.86], [4.16, 3.39, 9.55], [8.99, 2.26, 8.71], [9.33, 1.4, 0.15], [4.84, 5.14, 7.39], [7.78, 10.46, 9.36], [8.11, 7.16, 8.42], [7.53, 6.53, 5.74], [5.8, 2.31, 1.94], [2.86, 3.32, 6.69], [6.63, 4.74, 3.25], [9.74, 8.11, 6.55], [3.5, 2.68, 1.31], [6.91, 10.12, 2.06], [4.61, 6.22, 4.87], [4.64, 1.11, 5.37], [8.88, 3.1, 6.03], [6.32, 2.56, 7.51], [9.13, 4.64, 10.15], [1.72, 7.09, 3.3], [6.18, 5.65, 10.0], [0.11, 8.07, 9.55], [4.39, 7.81, 7.42], [0.64, 4.36, 4.97], [8.57, 9.45, 4.17], [8.48, 7.0, 0.08], [9.77, 8.87, 1.25]], "Zn": [[0.38, 5.64, 3.55], [8.89, 9.71, 6.03], [0.73, 2.71, 4.19], [2.91, 1.39, 6.4], [10.68, 9.05, 7.93], [7.88, 6.19, 3.77], [7.42, 8.43, 0.97], [2.91, 7.24, 4.92], [5.76, 6.71, 6.46], [4.92, 6.92, 10.86], [6.0, 0.82, 6.71], [2.01, 8.13, 10.11], [3.32, 6.25, 8.2], [0.21, 4.84, 10.05], [9.91, 8.44, 3.14], [4.19, 2.17, 3.33], [5.28, 0.06, 1.67]]}}, "density": {"method": "The volume that VASP's r²SCAN+rVV10 gave after the learned potential's quench.", "known_error": "It was 4% from the measured density (root mean square) in 45 oxide glasses and dense films.", "g_per_cm3": 4.84}, "thermal_conductivity": {"method": "Calculated by the harmonic theory of Allen and Feldman, in r²SCAN+rVV10 without spin, by our plane-wave PAW DFT code. That relaxed the cell's atoms again at its volume, to 0.003 eV/Å, and found its force constants by perturbation theory, at 500 eV and Γ. They were interpolated to 4×4×4 wavevectors, with the long-ranged forces of the Born charges. A mode's diffusivity sums its couplings to the others by the heat flux, and we gave that sum's delta function a Gaussian's standard deviation of 1 meV, which is four spacings of the lower half of the modes. The modes have Bose–Einstein statistics, and the structure is frozen at every temperature. Anharmonicity, the long free paths of sound waves, any electrons' heat and a film's interfaces are left out.", "known_error": "It usually reads low, and it failed its check on films. For about 55 bulk oxide glasses at room temperature, it gave a median 0.8 of the measured value, and 0.65 to 1.1 for eight in ten. About a quarter of those were measured as diffusivities, which we multiplied by our own heat capacities. For 19 oxide and nitride films the median was 0.8 too, but that range was 0.5 to 1.6, and it predicted the changes between one laboratory's films no better than assuming none. In–Zn and In–Ga–Zn oxides read 0.45 to 0.75, and no oxide of Hf or Zr could be checked. Other temperatures are nearly unchecked, and the cold values can be much lower still, as Si₃N₄'s was at 100 K.", "cautions": ["Some of these results are doubtful; see the notes after them."], "at_300_k_w_per_m_k": 0.703, "along_x_y_and_z_at_300_k_w_per_m_k": [0.67, 0.707, 0.731], "by_temperature_w_per_m_k": {"100 K": 0.426, "150 K": 0.544, "200 K": 0.618, "250 K": 0.668, "300 K": 0.703, "400 K": 0.746, "500 K": 0.77, "600 K": 0.785}, "notes_on_the_results": {"cautions": ["In this cell, some interpolated modes away from Γ are imaginary, and are left out."]}}, "dielectric_response": {"method": "Perturbation theory in r²SCAN+rVV10 by our DFT code, on a shifted 2×2×2 mesh, with the ions' part from the harmonic modes at Γ. One soft mode can dominate that part in a cell.", "known_error": "These weren't themselves checked against measurements. In 356 oxide cells both constants were a median 2% above those of a method in VASP, whose static constant erred by about 25% against measured oxides. That one was 1.6 to 1.8 times too high for five of nine films with much La or Zr, and only 0.4 to 0.6 of the four highest measured constants, those of Nb₂O₅, SrTa₂O₆, LaLuO₃ and a bismuth borate.", "electronic_dielectric_constant": 3.41, "static_dielectric_constant": 10.4, "mean_born_charges_e": {"Ga": 2.92, "Ge": 3.29, "O": -1.87, "Zn": 2.12}}, "run_times": ["r²SCAN+rVV10 relaxation, perturbation theory with a field and Allen–Feldman sums in our DFT code (100 atoms): 654 s on 16 vCPUs (AMD EPYC)."]}